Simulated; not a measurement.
{"formula": "AgCuHgSiSe4", "space_group": "I-4", "property": "point defect", "of": {"defect": "P on Si's site"}, "method": {"name": "r²SCAN supercell at one k-point, searched from several starting structures in PBEsol, corrected for its size, and set against HSE06's band edges", "program": "VASP 6.6.1, with our DFT code for the band edges and the permittivity, and pydefect 0.10.1 for the correction", "known_error": "Twenty donors' levels were 0.15 eV from measured ones on average, but the seven deeper than 0.1 eV were 0.4 off and the worst 1.4; formation energies were 0.5 eV off for Schottky and Frenkel pairs, nearly all in halides, and a like calculation of neutral oxygen vacancies was 0.8 eV off."}, "notes": ["The remaining notes are on the crystal's structure and ground state.", "r²SCAN puts Cu's and Ag's filled d levels too high, so such a compound's gap is typically 0.6 to 1.1 eV too narrow, and can close."], "caution": "Some of these results are doubtful; see the notes after them.", "values": {"host_band_gap_eV": 0.85, "stable_charges": [1, 0], "transition_levels": [{"charges": "+1/0", "above_valence_band_eV": 0.84, "below_conduction_band_eV": 0.01, "kind": "shallow donor"}], "formation_energy_with_fermi_level_at_valence_band_top_eV": {"+1": 0.54, "0": 1.38}, "formation_energy_with_fermi_level_in_mid_gap_eV": 0.96, "growth_for_these_energies": {"favours_the_defect": "most", "chemical_potentials_from_elements_at_0_K_eV": {"P": -0.19, "Si": -0.59}, "in_equilibrium_with": ["the phases into which the crystal would decompose, in its place", "solid Ag₈SiSe₆ from Alexandria", "solid Hg₂SiSe₄ (structure by analogy)", "solid Cu₂HgSiSe₄ from the Materials Project", "solid CuP₂ from the Materials Project", "solid Cu₃SiSe₄ from OQMD"]}}, "structure": {"cell": {"a": 5.864, "c": 11.209}, "sites": [["Ag", "2a", 0, 0, 0], ["Cu", "2b", 0, 0, 0.5], ["Hg", "2c", 0, 0.5, 0.25], ["Si", "2d", 0, 0.5, 0.75], ["Se", "8g", 0.2034, 0.2641, 0.6251]], "relaxed_in": "r²SCAN", "starting_structure": "a calculated one from the Open Quantum Materials Database"}, "ground_state": {"method": "r²SCAN", "program": "our DFT code", "energy_above_hull_meV_per_atom": 8, "magnetic_order": "none"}, "notes_on_the_results": {"notes": ["Charges from +1 to −1 were calculated, in a supercell of 48 atoms whose images lie 10.8 Å apart. There, at one mean-value k-point, away from Γ, VASP relaxed ten defect structures with PBEsol, and then, with r²SCAN, the best at each charge that the defect held. A relaxation stops, often at its first step in the second functional, once it is predicted to gain under 4 meV more in the first or 8 meV in the second, and that gain is counted. One that runs out of steps may have up to 50 meV left. The size correction (after Kumagai and Oba) uses a static permittivity of 11.9 to 18.4 by axis, from our DFT code's perturbation theory with r²SCAN. That functional gives this crystal a direct gap of only 0.17 eV, so the permittivity is a rough one, from a coarse k-mesh that avoids the points of high symmetry.", "Aligned by the mean electrostatic potential, HSE06's valence-band top lies 0.51 eV below r²SCAN's, and its conduction-band bottom 0.17 eV above r²SCAN's, whose gap is 0.17 eV with the supercell's settings. These values leave out spin–orbit coupling, which narrows the ground state's gap by 0.04 eV. Unless it is said below, a deep level stays put while those edges move, so its depth changes by that edge's shift.", "The level (+1/0) is shallow: no deeper state of its electron was found by a search that began in PBEsol, and a hydrogen-like model with a calculated band mass of 0.095 free-electron masses binds it by under 0.01 eV.", "At a charge of +1, it has 4 Se at 2.27 to 2.29 Å, where Si had 4 Se at 2.30 Å.", "These energies put the crystal 8 meV per atom above its competing phases of other formulas, which is within the functional's error, so it is taken as level with them, which narrows the chemical potentials' range or fixes them.", "With the Fermi level at the valence-band top, the formation energy is 2.76 eV at a charge of −1. By these runs that charge is never stable, and in a larger cell the defect may not keep it.", "With so narrow a gap in r²SCAN the bands are far from parabolic, so the band mass is rough, and so is a shallow level's depth. Only the nearest neighbours are listed, so longer bonds may be left out."]}, "run_times": {"this_property": ["Our DFT code, r²SCAN single point (8 atoms, 4×4×4 k-mesh): 10 s on 4 vCPUs (AMD EPYC).", "Our DFT code, HSE06 single point with band energies, 2 runs (8 atoms, 75 k-points): 58 s (bands at 2 k-points) and 87 s (bands at 3 k-points) on 16 vCPUs (AMD EPYC).", "Our DFT code, HSE06 single point (8 atoms, 75 k-points): 43 s on 16 vCPUs (AMD EPYC).", "Our DFT code, r²SCAN single point with band energies (8 atoms, 5×5×5 k-mesh, bands at 4 k-points): 13 s on 4 vCPUs (AMD EPYC).", "Our DFT code, r²SCAN DFPT permittivity and Born charges with their ground state (8 atoms, 4×4×4 k-mesh): 3.9 min on 16 vCPUs (AMD EPYC).", "Our DFT code, r²SCAN DFPT Γ-point phonons with their ground state (8 atoms, 4×4×4 k-mesh): 9.1 min on 16 vCPUs (AMD EPYC).", "pydefect, finite-size charge corrections, 9 runs: 2 to 3 s each on 4 vCPUs (AMD EPYC), summing to 22 s.", "Its runs, timed or not, include those on the perfect crystal, and any on an element, but not those behind its hull of competing phases."]}}